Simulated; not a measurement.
{"molecule": "SrCp2", "what": "The cross section and rate for the ionisation of bis(cyclopentadienyl)strontium by electrons, with its polarisability, in the gas", "formula": "C10H10Sr", "ligands": {"Cp": "cyclopentadienyl"}, "about": "Each species is calculated as one molecule in vacuum, in its lowest form found. Molecules are chosen to fill series, and some have never been made.", "series": ["The ions of MCp2, in the gas", "The ions of SrX2, in the gas"], "method": {"structure": "The lowest form found of the neutral, a singlet, from starts that the learned potential OrbMol-v2 proposed. It was relaxed in ωB97X-D3(BJ), in PySCF.", "cross_section": "The binary-encounter-Bethe (BEB) model of Kim and Rudd (Phys. Rev. A 50, 3954), a formula with no fitted constant, on the binding and kinetic energies of Hartree–Fock orbitals from PySCF 2.15.1. Those are in def2-TZVP. The level with the largest share (97%) of the orbital that ωB97X-D3(BJ)'s ion lacks is moved to ωB97M-V's vertical ionisation energy, as is any that lies above that, and the others keep Hartree–Fock's energies, which are often too deep. The rates depend strongly on those levels, so they're rougher than the peak. It's the total over all the ions that a collision gives, but leaves out excitation followed by autoionisation. Orbitals of like energies are listed together. Atoms beyond Ne have that basis uncontracted, and SBKJC core potentials, after Huo and Kim (Chem. Phys. Lett. 319, 576). Ionisation from those cores is left out.", "on_G₀W₀'s_levels": "The same sum, on ωB97X-D3(BJ)'s orbitals in that basis, with their binding energies from PySCF's G₀W₀ (density-fitted, by analytic continuation), and with no level moved. Each estimates a band of the photoelectron spectrum, without spin–orbit coupling, though beyond about 20 eV a real band often breaks up into satellites. Levels that DFT puts deeper than 40 eV only keep DFT's energies, and are marked so. A level's make-up is Löwdin's, in the free atoms' orbitals.", "dipole_and_polarisability": "ωB97M-V without its VV10 term, in PySCF, with all electrons in x2c-TZVPPall and diffuse functions. The polarisability is the electronic part alone, from the dipole in small static fields."}, "checks_against_measurements": ["On 13 measured peak cross sections of main-group molecules (etchants, CO2 and halides of Si, Ga, Ge and Sn), BEB on Hartree–Fock's levels is off by a mean of 1.54 Å² (20.6%), and it misses the limits that were set beforehand (20% in values, 50% in their differences, and 85% of those with the right sign). Its mean signed error is -9.8%, and its largest is 3.71 Å². Its differences between related molecules are 38% off, and 10 of the 11 that are clearly not zero have the right sign. On those 13, BEB on G₀W₀'s levels is off by 22.7%, and misses the limits too. On 7 more (alcohols, oxides of nitrogen and C2H2), which are too few to judge, the two are off by 12.5% and 20.6%, or 16.1% and 19.5% with a rough value for SiMe4.", "The rates, and the cross sections away from the peak, aren't checked.", "On 240 measured photoelectron bands up to 20 eV, of 50 small closed-shell molecules with no metal (matched in order), G₀W₀ is off by a mean of 0.24 eV (1.6%) and at most 1.0 eV, which passes the limit of 3% that was set beforehand. On 58 measured first bands of closed shells, many with heavy atoms, G₀W₀ is off by a mean of 0.15 eV (1.3%) and at most 0.5 eV, which passes the limit of 3% that was set beforehand. Radicals' aren't checked.", "On 16 measured polarisabilities (of hydrides, halides, three metallocenes and OsO4), ωB97M-V is off by a mean of 0.31 Å³ (3.6%), which passes the limit of 6% that was set beforehand, as do its trends. It had no case like this one, so this counts as unchecked."], "vertical_ionisation_energy_eV": {"ωB97M-V": 8.02, "PBE0-D3(BJ)": 7.54, "r²SCAN-D4": 7.33, "B2GP-PLYP-D3(BJ)": 7.92, "CCSD(T)": 7.93}, "Hartree–Fock_orbitals_[binding_eV,kinetic_eV,electrons]": [[8.0, 27.2, 4, "moved to the ionisation energy"], [8.5, 27.1, 4], [13.5, 24.0, 2], [13.8, 36.5, 8], [14.1, 22.8, 2], [14.5, 34.2, 8], [18.7, 25.6, 4], [19.6, 35.2, 8], [25.6, 40.9, 8], [31.2, 38.0, 4], [305.1, 435.9, 20]], "BEB_cross_section_Å²": {"10 eV": 1.64, "12 eV": 3.42, "15 eV": 6.09, "20 eV": 11.3, "30 eV": 18.9, "50 eV": 24.7, "70 eV": 25.6, "100 eV": 24.5, "200 eV": 19.0, "500 eV": 10.9, "1000 eV": 6.59}, "its_peak": {"eV": 68, "Å²": 25.6}, "BEB_rate_coefficient_for_Maxwellian_electrons_m³_per_s": {"kT = 2 eV": {"value": 1.7e-15, "with_the_methods'_highest_and_lowest_ionisation_energies": [1.7e-15, 2.3e-15]}, "kT = 3 eV": {"value": 9.8e-15, "with_the_methods'_highest_and_lowest_ionisation_energies": [9.8e-15, 1.2e-14]}, "kT = 5 eV": {"value": 4.8e-14, "with_the_methods'_highest_and_lowest_ionisation_energies": [4.8e-14, 5.4e-14]}, "kT = 10 eV": {"value": 2e-13, "with_the_methods'_highest_and_lowest_ionisation_energies": [2e-13, 2.2e-13]}}, "on_G₀W₀'s_levels": {"G₀W₀_levels_[binding_eV,kinetic_eV,electrons,make-up]": [[8.1, 29.2, 4, "99% C 2p"], [8.5, 28.9, 4, "96% C 2p"], [12.3, 25.2, 2, "95% C 2p"], [12.7, 37.0, 8, "79% C 2p"], [12.8, 23.8, 2, "93% C 2p"], [13.3, 35.2, 8, "70% C 2p, 27% H 1s"], [17.0, 25.9, 4, "57% C 2p, 30% H 1s"], [17.5, 36.0, 8, "48% C 2p, 25% C 2s"], [21.9, 41.5, 8, "55% C 2s, 30% C 2p"], [26.2, 38.7, 4, "66% C 2s, 24% C 2p"], [279.1, 435.4, 20, "99% C 1s", "DFT's"]], "BEB_cross_section_Å²": {"10 eV": 1.54, "12 eV": 3.26, "15 eV": 6.86, "20 eV": 13.0, "30 eV": 21.4, "50 eV": 27.6, "70 eV": 28.4, "100 eV": 27.1, "200 eV": 20.9, "500 eV": 12.0, "1000 eV": 7.21}, "its_peak": {"eV": 66, "Å²": 28.5}, "BEB_rate_coefficient_for_Maxwellian_electrons_m³_per_s": {"kT = 2 eV": 1.7e-15, "kT = 3 eV": 1e-14, "kT = 5 eV": 5.2e-14, "kT = 10 eV": 2.3e-13}, "agreement": "Its first level, at 8.06 eV, is within 1% of ωB97M-V's vertical ionisation energy without its spin–orbit shift. Its peak is 11% above that on Hartree–Fock's levels, and its rate at kT = 3 eV is 6% above theirs."}, "in_ωB97M-V": {"dipole_moment_D": 0.19, "mean_polarisability_Å³": 20.6}, "atoms_in_ωB97X-D3(BJ)_Å": "Sr 0.000 0.000 0.000; C 2.569 0.725 -0.752; C 2.485 1.062 0.624; C 2.408 -0.144 1.367; C 2.446 -1.227 0.450; C 2.545 -0.689 -0.859; H 2.686 1.430 -1.579; H 2.524 2.071 1.041; H 2.379 -0.227 2.456; H 2.449 -2.288 0.710; H 2.639 -1.264 -1.784; C -2.529 -0.816 0.793; C -2.544 0.596 0.930; C -2.490 1.163 -0.370; C -2.442 0.101 -1.310; C -2.466 -1.122 -0.591; H -2.604 -1.541 1.608; H -2.634 1.149 1.868; H -2.533 2.228 -0.607; H -2.441 0.206 -2.397; H -2.486 -2.123 -1.028", "run_times": ["ωB97X-D3(BJ) relaxations of a neutral species, with its vibrations, and its single points in four functionals and with spin–orbit coupling, and its ions at that structure, its Hartree–Fock orbitals and its dipole in small fields, in PySCF (21 atoms): 693 s on 16 vCPUs (AMD EPYC).", "ωB97X-D3(BJ) single points of a neutral and its cation, with the neutral's Hartree–Fock orbitals and G0W0 levels, in PySCF (21 atoms): 151 s on 16 vCPUs (AMD EPYC)."]}